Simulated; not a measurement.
{"formula": "Ba5V3O12F", "space_group": "P6_3/m", "property": "effective masses", "method": {"name": "r²SCAN without spin–orbit coupling or phonons, as the bare bands' conductivity masses, averaged over each edge's carriers at 300 K", "program": "The DFT code and BoltzTraP2 26.3.1"}, "notes": ["A carrier's mass is the harmonic mean over directions.", "The distance to the next band is the least at one k-point, among the states within 0.1 eV of the edge.", "A density-of-states mass gives the effective density of states at 300 K, and can lie under the conductivity mass where a band isn't parabolic.", "Values are capped at 50 mₑ. A heavier mass is only rough, and the interpolation's noise can make it far too light.", "The remaining notes are on the crystal's structure and ground state.", "In our tests on thirteen oxides of pentavalent V, the gap in r²SCAN was from 13% narrower than the measured one to 30% wider, and more often wider."], "caution": "Some of these results are doubtful; see the notes after them.", "values": {"electron_mass_mₑ": 14, "electron_masses_by_direction_mₑ": {"in the ab plane": 47, "along c": 5.9}, "electron_density_of_states_mass_mₑ": 16, "effective_density_of_conduction_states_at_300_K_per_cm3": 1.7e+21, "conduction_bottom_at": "H", "distance_to_the_next_conduction_band_eV": 0.0, "hole_mass_mₑ": 22, "hole_masses_by_direction_mₑ": {"in the ab plane": "over 50", "along c": 10}, "hole_density_of_states_mass_mₑ": 19, "effective_density_of_valence_states_at_300_K_per_cm3": 2e+21, "valence_top_at": "Γ", "distance_to_the_next_valence_band_eV": 0.0}, "structure": {"cell": {"a": 10.448, "c": 7.871}, "sites": [["Ba", "4f", "1/3", "2/3", 0.0006], ["Ba", "6h", 0.0151, 0.2552, 0.25], ["V", "6h", 0.4015, 0.3677, 0.25], ["O", "6h", 0.1549, 0.6739, 0.25], ["O", "6h", 0.5339, 0.1249, 0.25], ["O", "12i", 0.0918, 0.3466, 0.5765], ["F", "2a", 0, 0, 0.25]], "relaxed_in": "r²SCAN", "starting_structure": "a calculated one from the Materials Cloud three-dimensional crystals database, as copied in the data set Massive Atomic Diversity"}, "ground_state": {"method": "r²SCAN", "program": "dft", "energy_above_hull_meV_per_atom": 0, "magnetic_order": "none"}, "notes_on_the_results": {"notes": ["Two bands meet at the conduction bottom.", "Holes, whose edge lies at Γ: 52 mₑ in the ab plane and 10.3 along c, with a harmonic mean of 22.2. Their density-of-states mass, with all bands and valleys, is 18.5 mₑ. At the edge's own wavevector, the next band lies 0.02 eV lower. Among the states within 0.1 eV of the edge, that vertical distance falls to zero.", "HSE06 puts the valence top at M, so the holes' masses may differ from these."], "on_the_method": {"known_error": "We have no test on bands as narrow as its electrons' and holes', whose masses depend strongly on the functional, and whose real carriers often hop as small polarons."}}, "run_times": {"this_property": ["r²SCAN single point with band energies, 5 runs (42 atoms, 3×3×3 k-mesh): from 9 s (bands at 1 k-point) to 3.3 min (bands at 320 k-points) on 16 vCPUs, summing to 6.5 min.", "BoltzTraP2, band interpolation and Boltzmann transport (42 atoms, 30 bands, 76 irreducible k-points): 7 s on 4 vCPUs (Intel Xeon).", "Together these used 1.7 vCPU-hours."]}}